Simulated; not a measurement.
{"formula": "Ca2ZnO3", "space_group": "Cmc2_1", "property": "point defect", "of": {"defect": "O vacancy", "site": ["O", "4a", 0, 0.3683, 0.051]}, "method": {"name": "HSE06 supercell at one k-point, with the atoms held where r²SCAN left them after a search in PBEsol, and corrected for its size", "program": "VASP 6.6.1, with our DFT code for the band gap and the permittivities, and pydefect 0.10.1 for the correction", "known_error": "Seven anion vacancies' levels were 0.5 eV from measured ones on average."}, "notes": ["The remaining notes are on the crystal's structure and ground state.", "The gap in r²SCAN is typically 20 to 30% too narrow, by our tests."], "caution": "Some of these results are doubtful; see the notes after them.", "structure": {"cell": {"a": 11.246, "b": 6.483, "c": 4.83}, "sites": [["Ca", "8b", 0.1601, 0.1772, 0], ["Zn", "4a", 0, 0.3382, 0.4701], ["O", "4a", 0, 0.3683, 0.051], ["O", "8b", 0.1536, 0.1766, 0.5095]], "relaxed_in": "r²SCAN", "starting_structure": "a calculated one from the Alexandria database"}, "values": {"host_band_gap_eV": 4.07, "stable_charges": [2, 1, 0], "further_charges_may_be_stable": true, "transition_levels": [{"charges": "+2/+1", "above_valence_band_eV": 2.45, "below_conduction_band_eV": 1.62}, {"charges": "+1/0", "above_valence_band_eV": 2.55, "below_conduction_band_eV": 1.52}]}, "ground_state": {"method": "r²SCAN", "program": "our DFT code", "energy_above_hull_meV_per_atom": 100, "magnetic_order": "none"}, "notes_on_the_results": {"notes": ["Charges from +2 to 0 were calculated, in a supercell of 72 atoms whose images lie 9.7 Å apart. There, at one mean-value k-point, away from Γ, VASP relaxed seven defect structures with PBEsol, and then, with r²SCAN, the best at each charge that the defect held. A relaxation stops, often at its first step in the second functional, once it is predicted to gain under 4 meV more in the first or 8 meV in the second, and that gain is counted. One that runs out of steps may have up to 50 meV left. The size correction (after Kumagai and Oba) uses a static permittivity of 7.1 to 13.7 by axis. Of two sites it is on the one that is lowest at a charge of +2, by 1.32 eV in PBEsol. Its other charges were started only there, and on another site its levels may differ.", "VASP then ran HSE06 on three of the defect's structures and on the perfect cell, with the atoms held. Those are the states that were stable in r²SCAN or might become so, and the hybrid hasn't tested any other charge. The valence-band top is the perfect cell's highest level, moved by r²SCAN's step from its k-point to the true top, and the gap of 4.1 eV is HSE06's by our DFT code.", "As the Fermi level rises through the gap, the defect's charge goes from +2 to +1, then 0. (+2/+1) lies 2.45 eV above the valence-band top and 1.62 eV below the conduction-band bottom. (+1/0) lies 2.55 eV above the valence-band top and 1.52 eV below the conduction-band bottom. No negative state was found to be stable in the gap.", "Counting from the valence-band top, the study from r²SCAN's energies, in the same gap, has (+2/+1) at 2.45 eV; (+1/0) at 2.47 eV.", "At a charge of +2, its 2 nearest Zn (at first 1.94 to 2.03 Å away) move about 0.3 Å outwards, and its 2 nearest Ca (at first 2.20 Å away) move by under 0.05 Å on average. At a charge of +1, with one unpaired electron and 48% of the atoms' spin on one Zn and two O, its 2 nearest Zn (at first 1.94 to 2.03 Å away) move by up to 0.2 Å outwards, and its 2 nearest Ca (at first 2.20 Å away) move by under 0.05 Å on average. At a charge of 0, its 2 nearest Zn (at first 1.94 to 2.03 Å away) move about 0.3 Å inwards, and its 2 nearest Ca (at first 2.20 Å away) move by under 0.05 Å on average.", "No run was made at a negative charge, since the search stops where PBEsol shows no level of the defect's own for more electrons, so such a state isn't ruled out.", "The charge +1 is stable by only 0.05 eV, which is within this method's error, so it may not be stable at all. HSE06 often makes so wide a gap too narrow, by a few tenths of an eV or, in the widest, by over 2 eV, so levels may lie further from one edge or both than is given, and one just inside the true gap may be missed.", "Another form of this crystal is 2 meV per atom lower, so this one may be unstable to a distortion that this supercell can't hold."]}, "run_times": {"this_property": ["Our DFT code, r²SCAN single point (12 atoms, 48 k-points): 9 s on 4 vCPUs (AMD EPYC).", "Our DFT code, HSE06 single point with band energies (12 atoms, 48 k-points, bands at 1 k-point): 50 s on 16 vCPUs (AMD EPYC).", "Our DFT code, r²SCAN single point with band energies (12 atoms, 150 k-points, bands at 4 k-points): 14 s on 4 vCPUs (AMD EPYC).", "Our DFT code, r²SCAN DFPT Γ-point phonons, permittivity and Born charges with their ground state (12 atoms, 48 k-points, further k-points of its own for the field's response): 32 s on 16 vCPUs (AMD EPYC).", "pydefect, finite-size charge corrections, 9 runs: 2 to 3 s each on 4 vCPUs (AMD EPYC), summing to 25 s.", "Its runs, timed or not, include those on the perfect crystal, and the semilocal search for the defect's structures."]}}